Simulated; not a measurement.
{"formula": "InAl3Sb4", "space_group": "P-43m", "property": "point defect", "of": {"defect": "interstitial H"}, "method": {"name": "DD-RSH-CAM supercell at one k-point, with the atoms held where r²SCAN+rVV10 left them after a search in PBEsol, and corrected for its size", "program": "Our DFT code for the hybrid's energies, with VASP 6.6.1 for the search and the defect's orbitals, our DFT code for the band gap and the permittivities, and pydefect 0.10.1 for the correction", "known_error": "Hydrogen's levels were 0.13 eV from measured ones on average in eight semiconductors. Those checks against measurement, and any on this hybrid's levels in the notes, took its energies from VASP, and weren't repeated with our DFT code's, which are used here."}, "notes": ["Charges from +1 to −1 were calculated, in a supercell of 48 atoms whose images lie 10.8 Å apart. There, at one mean-value k-point, away from Γ, VASP relaxed ten defect structures with PBEsol, and then, with r²SCAN+rVV10, the best at each charge that the defect held. A relaxation stops, often at its first step in the second functional, once it is predicted to gain under 4 meV more in the first or 8 meV in the second, and that gain is counted. One that runs out of steps may have up to 50 meV left. The size correction (after Kumagai and Oba) uses a static permittivity of 12.5.", "Only its likeliest places were calculated, so a lower one may have been missed. Only the nearest neighbours are listed, so longer bonds may be left out.", "The remaining notes are on the crystal's structure and ground state.", "Without spin–orbit coupling, a narrow gap in r²SCAN+rVV10 of a compound of Sb, Te, Hg or Tl can be too wide as well as too narrow.", "With spin–orbit coupling a gap in r²SCAN+rVV10 is usually too narrow, so it needn't be nearer the real one than the gap without."], "structure": {"cell": {"a": 6.245}, "sites": [["In", "1a", 0, 0, 0], ["Al", "3c", 0, 0.5, 0.5], ["Sb", "4e", 0.2582, 0.2582, 0.2582]], "relaxed_in": "r²SCAN+rVV10", "starting_structure": "an ordered model of a disordered alloy, made by putting other elements into a structure from the Materials Project or the Crystallography Open Database and relaxing it with the learned potential PET-OMat"}, "values": {"host_band_gap_eV": 1.54, "stable_charges": [1, -1], "transition_levels": [{"charges": "+1/-1", "above_valence_band_eV": 0.65, "below_conduction_band_eV": 0.89}]}, "ground_state": {"method": "r²SCAN+rVV10", "program": "our DFT code", "energy_above_hull_meV_per_atom": 6, "magnetic_order": "none"}, "notes_on_the_results": {"notes": ["VASP then ran DD-RSH-CAM on four of the defect's structures and on the perfect cell, with the atoms held. Those are the states that were stable in r²SCAN or might become so, and the hybrid hasn't tested any other charge. The valence-band top is the perfect cell's highest level, moved by r²SCAN's step from its k-point to the true top, and the gap of 1.5 eV is DD-RSH-CAM's by our DFT code. These values leave out spin–orbit coupling, which narrows the ground state's gap by 0.21 eV. DD-RSH-CAM's share of exact exchange falls from 100% at short range to 9% at long range, which is the inverse of the crystal's electronic permittivity, and is half way between at 0.4 Å. Our DFT code then ran each of VASP's DD-RSH-CAM supercells again, with its own PAW files, starting from VASP's spins, and sought no other spin. The hybrid's energies and forces, the potentials for its size corrections and the perfect cell's levels are all our DFT code's. VASP's runs give only the shapes and heights of the defect's orbitals, which decide whether a state counts, and the atoms' shares of the spin.", "As the Fermi level rises through the gap, the defect's charge goes from +1 to −1. (+1/−1) lies 0.65 eV above the valence-band top and 0.89 eV below the conduction-band bottom. It takes more than one electron at once (negative U), and there the charge 0 lies 0.46 eV higher.", "Counting from the valence-band top, the study from r²SCAN+rVV10's energies, in HSE06's gap of 1.5 eV, has (+1/−1) at 0.54 eV. That puts (+1/−1) 0.96 eV below HSE06's conduction-band bottom.", "At a charge of +1, it has 1 Sb at 1.76 Å and 1 Al at 1.78 Å. At a charge of −1, it has 2 Al at 1.80 to 1.84 Å."]}, "run_times": {"this_property": ["Our DFT code, r²SCAN DFPT permittivity and Born charges with their ground state (8 atoms, 5×5×5 k-mesh, 7×7×7 k-mesh for the density and further k-points of its own for the field's response): 26 s on 16 vCPUs (AMD EPYC).", "Our DFT code, RPA@r²SCAN dielectric matrix at one q-point with its ground state (8 atoms, 4 k-points, 1,016 empty bands, 150 eV screening cutoff): 16 s on 16 vCPUs (AMD EPYC).", "Our DFT code, DD-RSH-CAM single point (8 atoms, 54 k-points): 23 s on 16 vCPUs (AMD EPYC).", "Our DFT code, r²SCAN single point, 2 runs (8 atoms): 6 s (54 k-points) and 9 s (256 k-points) on 4 vCPUs (AMD EPYC).", "Our DFT code, r²SCAN single point with band energies, 3 runs (8 atoms): from 7 s (54 k-points, bands at 19 k-points) to 7 s (5×5×5 k-mesh, bands at 4 k-points) on 4 vCPUs (AMD EPYC), summing to 21 s.", "Our DFT code, HSE06 single point (8 atoms, 54 k-points): 21 s on 16 vCPUs (AMD EPYC).", "Our DFT code, r²SCAN DFPT Γ-point phonons, permittivity and Born charges with their ground state (8 atoms, 5×5×5 k-mesh, 7×7×7 k-mesh for the density and further k-points of its own for the field's response): 38 s on 16 vCPUs (AMD EPYC).", "pydefect, finite-size charge corrections, 17 runs: 2 to 3 s each on 4 vCPUs (AMD EPYC), summing to 38 s.", "Our DFT code, DD-RSH-CAM single point of a supercell, 5 runs (1 k-point): from 5.9 min (49 atoms) to 18 min (49 atoms, spin-polarised) on 4 vCPUs (Intel Xeon), summing to 51 min.", "Its runs, timed or not, include those on the perfect crystal, and the semilocal search for the defect's structures."]}}